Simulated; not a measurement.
{"formula": "LaCuBr4", "space_group": "C2/c", "property": "spin–orbit splittings at the band edges", "method": {"name": "r²SCAN with spin–orbit coupling", "program": "dft", "known_error": "In our tests on 11 semiconductors with no atom heavier than tellurium, r²SCAN's split-off energies were typically 5% under the measured ones (in Carrier and Wei, arXiv:cond-mat/0403409), while its gaps are usually too narrow, and its spin splittings have had only one test against measurement (Sakano et al., arXiv:1205.3005)."}, "notes": ["The bands, and so the gap, were made self-consistent with spin–orbit coupling, with no atom moved.", "The crystal has an inversion, which with time reversal keeps every level twofold, so no band's spins are split.", "Coordinates of k are in the reciprocal axes of the conventional cell.", "The remaining notes are on the crystal's structure and ground state.", "r²SCAN binds monovalent Cu in halides too weakly against divalent Cu and the metal, by 0.3 to 0.5 eV for each Cu atom in our tests against measurement. So it makes the real CuCl, CuBr and CuI unstable, and halides with less Cu too stable.", "r²SCAN+rVV10 puts Cu's and Ag's filled d levels too high, so such a compound's gap is typically 1 to 2 eV too narrow, and can close."], "values": {"r²SCAN_gap_without_the_coupling_eV": 2.42, "r²SCAN_gap_with_the_coupling_eV": 2.34, "valence_top_at": "Γ", "conduction_bottom_at": "near k = (0.5, 0, −0.25)", "valence_spin_splitting_meV": 0, "valence_spin_splitting_coefficient_α_eV_Å": 0, "conduction_spin_splitting_meV": 0, "conduction_spin_splitting_coefficient_α_eV_Å": 0}, "structure": {"cell": {"a": 8.178, "b": 12.959, "c": 7.753, "beta": 121.59}, "sites": [["La", "4e", 0, 0.1271, 0.25], ["Cu", "4e", 0, 0.8605, 0.25], ["Br", "8f", 0.0976, 0.2716, 0.5885], ["Br", "8f", 0.2321, 0.0392, 0.0365]], "relaxed_in": "r²SCAN+rVV10", "starting_structure": "a calculated one from the Alexandria database"}, "ground_state": {"method": "r²SCAN+rVV10", "program": "dft", "energy_above_hull_meV_per_atom": 46, "magnetic_order": "none"}, "notes_on_the_results": {"notes": ["Without the coupling, neither edge is a threefold level that lies clear of the other bands, so no split-off energy is given."]}, "run_times": {"this_property": ["r²SCAN single point, 2 runs (12 atoms): 9 s (3×3×3 k-mesh) and 24 s (108 k-points) on 4 vCPUs (Intel Xeon).", "r²SCAN single point with band energies (12 atoms, 3×3×3 k-mesh, bands at 86 k-points): 15 s on 16 vCPUs (Intel Xeon).", "r²SCAN single point with band energies (12 atoms, 3×3×3 k-mesh, bands at 5 k-points): 10 s on 4 vCPUs (Intel Xeon).", "r²SCAN+SOC single point with band energies (12 atoms, 3×3×3 k-mesh, with a search for the band edges over many further k-points): 19 s on 16 vCPUs (Intel Xeon).", "Together these used 12 vCPU-minutes."]}}